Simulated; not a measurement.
{"formula": "LaRhAl4Si2", "space_group": "P4/mmm", "property": "orbital make-up of the electronic states", "method": {"name": "r²SCAN, with Löwdin's projections of the states", "program": "our DFT code", "known_error": "In our tests on 61 crystals, our DFT code and VASP agreed within 0.05 eV on a centre and 1 point on a share nine times in ten, but another choice of orbitals often changes a share by 10 to 60% of itself, and typically moves a centre by 0.1 eV, or by 0.3 for an early metal's d and 0.7 for a metal's p."}, "notes": ["Our DFT code projects the states on free atoms' orbitals, made orthogonal by Löwdin's method, and our own script averages over energy, so counts and shares are approximate.", "A shell's centre is the mean energy of the middle 80% of its filled states, over all its element's atoms, and its marks are the means around their 10% and 90% points. Its count includes its share of the bonds, so a formally empty shell has one too.", "Energies are from the Fermi level, and states are counted down to −12 eV, or −17 for La 5d, Al 3p and Si 3p. A shell may have gaps between its marks, so its centre is a mean and needn't be a level. Weight in a distant band can pull a mark far out, and the centre too.", "Densities of states are of both spins, and are converged to about 5%, except beside narrow peaks and in dips. Those at the Fermi level are averaged over about 0.1 eV, so beside a steep edge they take in its tail.", "The rest of the states lies in shells that aren't named, such as most elements' outer s, or in no orbital, as between the atoms. Most metals' empty p shells aren't projected on, so their neighbours' counts and shares take in part of that weight.", "The d shell of La is wide enough to take in part of the neighbours' states, so its weight in the filled states and at the Fermi level can be too high.", "The f shell of La is empty in the free atom, so its count is mixed in from other states, and its weight in the filled states and at the Fermi level depends much on the projection."], "structure": {"cell": {"a": 4.247, "c": 8.045}, "sites": [["La", "1a", 0, 0, 0], ["Rh", "1b", 0, 0, 0.5], ["Al", "4i", 0, 0.5, 0.3339], ["Si", "2h", 0.5, 0.5, 0.144]], "relaxed_in": "r²SCAN", "starting_structure": "a calculated one, made by putting other elements into a structure from the Materials Project or the Crystallography Open Database and relaxing it with the learned potential PET-OMat"}, "values": {"filled_shells": {"La 5d": {"electrons_per_atom": 2.2, "centre_eV": -3.19, "lower_mark_eV": -8.2, "upper_mark_eV": -0.7}, "La 4f": {"electrons_per_atom": 0.2, "centre_eV": -1.45, "lower_mark_eV": -5.0, "upper_mark_eV": -0.1}, "Rh 4d": {"electrons_per_atom": 8.5, "centre_eV": -3.42, "lower_mark_eV": -5.1, "upper_mark_eV": -2.0}, "Al 3p": {"electrons_per_atom": 2.0, "centre_eV": -3.99, "lower_mark_eV": -8.6, "upper_mark_eV": -0.8}, "Si 3p": {"electrons_per_atom": 2.9, "centre_eV": -3.86, "lower_mark_eV": -7.4, "upper_mark_eV": -1.3}}, "states_at_the_fermi_level_per_eV_per_atom": 0.31, "mean_states_per_eV_per_atom_in_ranges_from_the_fermi_level": {"−1.5 to 0 eV": 0.29, "−0.3 to 0 eV": 0.37, "0 to 0.3 eV": 0.2, "0 to 1.5 eV": 0.43}, "shares_at_the_fermi_level_percent": {"Al 3p": 38, "Si 3p": 16, "La 5d": 15, "La 4f": 8, "Rh 4d": 3, "the rest": 20}, "states_at_the_fermi_level_per_eV_per_atom_of_its_element": {"La 5d": 0.37, "La 4f": 0.19, "Rh 4d": 0.079, "Al 3p": 0.23, "Si 3p": 0.2}}, "ground_state": {"method": "r²SCAN", "program": "our DFT code", "energy_above_hull_meV_per_atom": 0, "magnetic_order": "none"}, "notes_on_the_results": {"notes": ["Within 1.5 eV of the Fermi level the density of states, per eV and atom and averaged over about 0.1 eV, is highest (0.86) at the upper end of that range. Within 1.5 eV of the Fermi level it is lowest (0.19) at +0.20 eV."]}, "run_times": {"this_property": ["Our DFT code, r²SCAN single point with density of states (8 atoms, 405 k-points, 2,048-point k-mesh for the density of states): 12 s on 16 vCPUs (AMD EPYC)."]}}